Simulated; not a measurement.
{"formula": "C7H3N2NaO6", "space_group": "P3_121", "property": "Pockels effect", "method": {"name": "r²SCAN perturbation theory for χ⁽²⁾, the Raman tensors and the Born charges, and r²SCAN+rVV10 finite displacements for the vibrations at Γ, in a clamped cell at 0 K and at low optical frequency", "program": "The DFT code, with our own scripts for combining those by Veithen, Gonze and Ghosez's formula", "known_error": "In our tests on ten bulk crystals with gaps over 1.5 eV in r²SCAN, a main entry was typically 16% from the measured one and 0.6 to 1.3 times it, but three or four times off against films of AlN and GaN, and other entries were rougher."}, "notes": ["r is in Voigt's notation, with x along a and z along c. Symmetry gives the entries that aren't listed, and all change sign in the inverted crystal.", "Each largest value is over all polarisations of the light and directions of the field. The field's sense, which isn't given, is the one that makes r positive, and its parts' signs follow that.", "A field E changes the refractive index n by −n³rE/2.", "The groups that contain hydrogen are held in one orientation here. In a real crystal such groups often turn or are disordered, which can average their share of the effect away.", "The remaining notes are on the crystal's structure and ground state.", "The gap in r²SCAN+rVV10 is typically 20 to 30% too narrow, by our tests."], "structure": {"cell": {"a": 10.642, "c": 6.269}, "sites": [["Na", "3a", 0.1285, 0, "1/3"], ["C", "3b", 0.2, 0, "5/6"], ["C", "3b", 0.3421, 0, "5/6"], ["C", "3b", 0.6066, 0, "5/6"], ["C", "6c", 0.0723, 0.574, 0.3212], ["C", "6c", 0.0732, 0.4443, 0.325], ["O", "6c", 0.0667, 0.1801, 0.316], ["O", "6c", 0.1664, 0.8034, 0.4636], ["O", "6c", 0.1914, 0.6442, 0.6445], ["N", "6c", 0.1491, 0.6813, 0.4882], ["H", "3b", 0.708, 0, "5/6"], ["H", "6c", 0.1307, 0.4228, 0.4488]], "relaxed_in": "r²SCAN+rVV10", "starting_structure": "a measured one from the Crystallography Open Database"}, "values": {"largest_r_pm_per_V": 1.24, "largest_n3r_pm_per_V": 5.74, "largest_n3r_over_the_permittivity_along_the_field_pm_per_V": 1.43, "of_the_largest_r": {"light_polarised": "at θ = 78° from z and φ = 30° from x", "field": "along b", "electrons_part_pm_per_V": 1.05, "ions_part_pm_per_V": 0.19, "clamped_permittivity_along_the_field": 4.02, "vibrations_that_give_most": [{"frequency_cm-1": 163, "part_pm_per_V": -0.38, "kinetic_energy": "64% on O, 22% on C and 10% on Na"}, {"frequency_cm-1": 187, "part_pm_per_V": 0.36, "kinetic_energy": "67% on O and 22% on C"}, {"frequency_cm-1": 68, "part_pm_per_V": 0.34, "kinetic_energy": "62% on O, 16% on C and 16% on N"}]}, "r_pm_per_V": {"r11": -1.18, "r41": -0.28}, "electrons_parts_pm_per_V": {"r11": -1.1, "r41": 0.0}, "ions_parts_pm_per_V": {"r11": -0.08, "r41": -0.28}, "refractive_indices_for_light_polarised": {"across c": 1.664, "along c": 1.692}}, "ground_state": {"method": "r²SCAN+rVV10", "program": "dft", "energy_above_hull_meV_per_atom": 509, "magnetic_order": "none"}, "notes_on_the_results": {"notes": ["The electrons' response keeps r²SCAN's own gap, which is about 2.3 eV on its k-mesh, though a mesh can miss the band edges. The cell is clamped, as above its acoustic resonances, so the part that a piezoelectric strain adds is left out.", "An assumed error of 0.06 eV/Å² in the force constants could change the largest r by about 0.26 pm/V.", "The product n³r is largest for about the same light and field as r.", "The ratio of n³r to the clamped permittivity along the field is largest for about the same light and field as r."]}, "run_times": {"this_property": ["r²SCAN DFPT Raman tensors and χ⁽²⁾ with their ground state (57 atoms, 36 k-points, further k-points of its own for the field's response): 4.2 min on 16 vCPUs (Intel Xeon).", "r²SCAN+rVV10 finite-difference Γ-point phonons with their ground state (57 atoms, 36 k-points): 21 min on 16 vCPUs (Intel Xeon).", "r²SCAN DFPT permittivity and Born charges with their ground state (57 atoms, 36 k-points, further k-points of its own for the field's response): 30 s on 16 vCPUs (Intel Xeon).", "Together these used 6.8 vCPU-hours."]}}